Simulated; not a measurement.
{"formula": "MnRuRhGa", "space_group": "F-43m", "property": "altermagnetism and spin splitting", "method": {"name": "r²SCAN", "program": "dft", "known_error": "Its classing of a given order agreed with a second analysis for all 137 antiferromagnets in our tests, so it is as sure as the calculated order and structure."}, "notes": ["In the calculated order, spins are opposed in half of the Mn–Mn pairs at 4.24 Å and in all at 5.99 Å. The real crystal's pattern can be another.", "The remaining notes are on the crystal's structure and ground state.", "r²SCAN can give a metal moments that are too large, or that the real one lacks, and can choose the wrong order."], "caution": "The crystal's structure or ground state is in some doubt; see the notes after the results.", "structure": {"cell": {"a": 5.995}, "sites": [["Mn", "4a", 0, 0, 0], ["Ru", "4c", 0.25, 0.25, 0.25], ["Rh", "4d", 0.75, 0.75, 0.75], ["Ga", "4b", 0.5, 0.5, 0.5]], "relaxed_in": "r²SCAN", "starting_structure": "a calculated one from the Alexandria database"}, "values": {"is_altermagnet": false, "largest_spin_moment_within_a_sphere_μB": 3.54}, "ground_state": {"method": "r²SCAN", "program": "dft", "energy_above_hull_meV_per_atom": 11, "magnetic_order": "antiferromagnetic"}, "notes_on_the_results": {"notes": ["It isn't an altermagnet, since a translation takes one spin's atoms to the other's, which makes the two spins' bands the same at every k-point. None of the orders that were searched is one.", "The remaining notes are on the crystal's structure and ground state.", "In its magnetic order, a distortion shifts atoms by up to 0.01 Å, which is averaged out in the structure that is given."]}}